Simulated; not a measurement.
{"material": "Pm-3m VRh₃(111) on R-3m Ti₅Al₂C₃(0001)", "family": "joints between two conductors", "design": {"substrate": "Ti5Al2C3", "film": "VRh3", "fit": 1}, "method": "One abrupt interface between two stoichiometric slabs in vacuum, at 0 K, with the film strained to the substrate. Indices are on the axes of each space group's standard setting. Each crystal was relaxed beforehand in r²SCAN+rVV10 in VASP. The learned potential PET-MAD ranked its faces and endings, and with D3 chose the arrangement, and but for magnetic metals and some other magnets set the film's thinning and inner displacements and each slab's far face, which DFT holds as they are. r²SCAN+rVV10 in our DFT code (PAW, 480 eV, dipole correction) relaxed up to 6 Å on each side of the interface, and the same atoms of each slab alone, for up to three pairs of endings. The values are those of the pair with the highest work of separation less the cost of its two cuts, which is the potential's less what the bare slabs gain in DFT.", "check_against_measurements": {"summary": "The works were compared with published values for 30 pairs. The 6 pairs of solid elements, whose values rest on estimated surface energies, were 0.27 J/m² off (root mean square), but the 24 of a metal on a carbide, nitride or boride, mostly measured as liquid drops and then raised by 28% (the median by which the solid metals' calculated surface energies exceed their liquids' measured surface tensions), were 1.3 J/m² too high on average, and their differences hardly beat predicting none (1.15 against 1.26 J/m²). The work functions of 41 faces, nearly all of elements, were 0.31 eV off, and 0.11 eV too low on average. Works between other compounds, and the distance, are unchecked. About a fifth of the library was added after this comparison: most of its magnets, ordered alloys and semimetals, every crystal of over 24 atoms, and those with Pr, Nd or a noble gas.", "properties": {"work of separation": {"bar": "missed, with an error in a change of 1.18 J/m², against a bar of 0.45 and 1.44 for predicting no change", "least_change_taken_as_resolved": "1.45 J/m²"}, "contact potential": {"bar": "missed, with an error in a change of 0.41 eV, against a bar of 0.30 and 0.82 for predicting no change", "least_change_taken_as_resolved": "0.45 eV"}}}, "warnings": ["Nothing tests how far the two crystals would react in time, or whether this interface could be grown. Other faces, endings or oxygen contents can give very different values."], "substrate": {"formula": "Ti5Al2C3", "space_group": "R-3m", "lattice_lengths_A": [3.061, 3.061, 48.44], "face": "(0001)", "cells_in_the_ending": 1, "outer_planes_before_relaxing": "Ti, C at 1.1 Å, Ti at 2.4 Å", "on_the_relaxed_bare_face": "each element's outermost atom lies at a depth of 0.0 Å for Ti, 1.0 Å for C and 7.0 Å for Al", "bare_work_function_eV": 4.82}, "film": {"formula": "VRh3", "space_group": "Pm-3m", "lattice_lengths_A": [3.769, 3.769, 3.769], "face": "(111)", "cells_in_the_ending": 1, "outer_planes_before_relaxing": "VRh₃, VRh₃ at 2.2 Å", "on_the_relaxed_bare_face": "each element's outermost atom lies at a depth of 0.0 Å for Rh and 0.2 Å for V", "note": "The lattice lengths are the unstrained crystal's, and the bare levels the strained film's.", "bare_work_function_eV": 5.19}, "fit": "1 cell of VRh₃(111) on 3 of Ti₅Al₂C₃(0001), with [1-10] along [10-10], in 24.3 Å² and 54 atoms; the film is strained by −0.5% and −0.5% in the plane and +0.5% along its normal", "values": {"work_of_separation_J_per_m2": 5.51, "shortest_distance_across_A": 2.5, "contact_potential_eV": 0.37}, "standard_errors": {}, "definitions": {"work_of_separation_J_per_m2": "The energy to part the interface into two relaxed slabs, with the film still strained.", "shortest_distance_across_A": "The shortest distance between an atom of the substrate and one of the film.", "contact_potential_eV": "The film's work function less the substrate's, on the bare faces that join."}, "search": ["the learned potential PET-MAD, with D3's dispersion, relaxed 30 placings of 3 pairs of endings, and has a work of separation of 5.75 J/m² for this one", "Ti₅Al₂C₃ ends, before relaxing and in one cell of its face, in Ti, C at 1.1 Å, Ti at 2.4 Å", "VRh₃ ends, before relaxing and in one cell of its face, in VRh₃, VRh₃ at 2.2 Å"], "other_endings": ["in the same DFT with Ti₅Al₂C₃ ending in Al, Ti at 2.3 Å, which ranks 0.97 J/m² behind: contact potential +0.81 eV and work of separation 4.57 J/m², with a bare work function of 4.38 eV for Ti₅Al₂C₃ and Rh–Al nearest across (its joined cell's furthest atom, of Al, moved 0.40 Å)", "in the same DFT with Ti₅Al₂C₃ ending in Al, Ti at 2.3 Å, which ranks 0.98 J/m² behind: contact potential +0.90 eV and work of separation 4.53 J/m², with a bare work function of 4.29 eV for Ti₅Al₂C₃ and Rh–Al nearest across (its joined cell's furthest atom, of Al, moved 0.40 Å)"], "bonding": "shortest distance across 2.50 Å (Rh–Ti, the film's atom first); contacts within 1.17 times their covalent radii and 0.7 Å of both atoms' shortest: Rh–Ti 37.0 per nm² at 2.50–3.12 Å, V–Ti 12.3 per nm² at 3.06–3.07 Å", "structure": {"cell_A": [[0.0, 5.302, 0.0], [-4.591, -2.651, 0.0], [0.0, 0.0, 40.32]], "symbols": "Al Ti C Ti Al Ti C Ti C Ti Al Ti C Ti Al Ti C Ti C Ti Al Ti C Ti Al Ti C Ti C Ti V Rh Rh Rh V Rh Rh Rh V Rh Rh Rh V Rh Rh Rh V Rh Rh Rh V Rh Rh Rh", "substrate_atoms": 30, "positions_from_the_learned_potential_A": [[-1.52, 0.88, 6.68], [-3.06, -0.0, 8.91], [-3.06, 1.77, 10.07], [-1.53, 0.88, 11.21], [-3.06, 0.0, 13.46], [-1.53, 0.88, 15.74], [-3.06, 1.77, 16.82], [-3.06, 0.0, 18.11], [-1.53, 0.88, 19.42], [-3.08, 1.77, 20.5], [-3.06, 3.53, 6.68], [-4.59, 2.65, 8.91], [-4.59, -0.88, 10.07], [-3.06, 3.53, 11.21], [-4.59, -2.65, 13.46], [-3.06, -1.77, 15.74], [-4.59, -0.88, 16.82], [-0.0, 0.0, 18.11], [-3.06, 3.53, 19.4], [-4.58, -0.87, 20.5], [-4.59, 0.88, 6.68], [-1.53, 2.65, 8.91], [-1.53, 4.42, 10.07], [-4.59, 0.88, 11.21], [-1.53, 2.65, 13.46], [-0.0, 3.53, 15.74], [-1.53, 4.42, 16.82], [-1.53, 2.65, 18.11], [-0.0, 3.53, 19.38], [-1.52, 4.41, 20.49], [-1.53, 0.86, 33.48], [-3.83, -0.49, 33.64], [-3.82, 2.2, 33.64], [-1.57, 3.51, 33.64], [-3.07, 3.51, 31.61], [-0.77, 4.83, 31.47], [-0.77, 2.19, 31.47], [-3.08, 0.85, 31.47], [-0.0, 3.51, 29.25], [-2.3, 2.18, 29.31], [-2.3, -0.47, 29.31], [-0.01, 0.85, 29.31], [-1.54, 0.86, 27.22], [-3.8, -0.45, 27.13], [-3.87, 2.2, 27.13], [-1.54, 3.47, 27.13], [-3.07, 3.51, 24.86], [-0.88, 4.79, 24.97], [-0.68, 2.11, 24.97], [-3.05, 0.97, 24.97], [-0.01, 3.51, 22.98], [-2.11, 2.31, 22.72], [-2.52, -0.36, 22.72], [-0.01, 0.61, 22.71]], "relaxed_positions_A": [[-1.52, 0.88, 6.68], [-3.06, -0.0, 8.91], [-3.06, 1.77, 10.07], [-1.53, 0.88, 11.21], [-3.06, 0.0, 13.46], [-1.53, 0.88, 15.74], [-3.06, 1.77, 16.82], [-3.06, -0.0, 18.12], [-1.53, 0.88, 19.41], [-3.08, 1.77, 20.5], [-3.06, 3.53, 6.68], [-4.59, 2.65, 8.91], [-4.59, -0.88, 10.07], [-3.06, 3.53, 11.21], [-4.59, -2.65, 13.46], [-3.06, -1.77, 15.74], [-4.59, -0.88, 16.82], [-0.0, 0.0, 18.12], [-3.06, 3.53, 19.4], [-4.58, -0.87, 20.5], [-4.59, 0.88, 6.68], [-1.53, 2.65, 8.91], [-1.53, 4.42, 10.07], [-4.59, 0.88, 11.21], [-1.53, 2.65, 13.46], [0.0, 3.53, 15.74], [-1.53, 4.42, 16.82], [-1.54, 2.65, 18.12], [-0.0, 3.53, 19.4], [-1.53, 4.41, 20.5], [-1.54, 0.87, 33.52], [-3.83, -0.47, 33.68], [-3.83, 2.22, 33.68], [-1.57, 3.52, 33.68], [-3.08, 3.52, 31.65], [-0.78, 4.84, 31.51], [-0.78, 2.2, 31.52], [-3.09, 0.87, 31.52], [-0.01, 3.52, 29.29], [-2.31, 2.19, 29.35], [-2.31, -0.45, 29.35], [-0.02, 0.87, 29.35], [-1.55, 0.88, 27.24], [-3.82, -0.44, 27.18], [-3.87, 2.21, 27.18], [-1.55, 3.49, 27.18], [-3.07, 3.52, 24.82], [-0.88, 4.82, 25.01], [-0.71, 2.13, 25.01], [-3.06, 0.97, 25.01], [-0.01, 3.53, 23.01], [-2.11, 2.33, 22.73], [-2.52, -0.33, 22.73], [-0.01, 0.64, 22.73]], "largest_force_eV_per_A": 0.012}, "run_times": ["structure search with the learned potential PET-MAD and D3 (54 atoms): 181 s on 16 vCPUs (AMD EPYC).", "r²SCAN+rVV10 relaxation of a slab in our DFT code, 7 runs (24 to 54 atoms): 46 to 130 s each on 16 vCPUs (AMD EPYC).", "r²SCAN+rVV10 single point of a slab in our DFT code, 7 runs (24 to 54 atoms): 27 to 448 s each on 16 vCPUs (AMD EPYC, Intel Xeon)."]}